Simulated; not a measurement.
{"formula": "Ge4SeS3", "space_group": "Pm", "property": "surface energy and band edges", "of": {"face": "(0 0 1)", "terminations": ["S, with Ge at 0.84 Å, Ge at 1.96 Å and Se at 3.00 Å beneath it as cut", "S, with Ge at 0.87 Å, Ge at 1.99 Å, S at 2.86 Å and Se at 5.48 Å beneath it as cut"]}, "method": {"name": "r²SCAN+rVV10 on a slab, with HSE06 for the band edges that are marked so", "program": "dft", "known_error": "In our tests on ten faces, ionisation energies were on average 0.4 eV off in HSE06 and 0.8 in r²SCAN, and up to 1.1 and 1.7 too low (MgO), and seven faces' affinities 0.3 and 0.4 eV off on average, and up to 0.9 and 1.2; the surface energy is untested."}, "notes": ["Layers, chains or molecules can stay where the learned potential left them, with forces under the limit, so the outer atoms' moves are unsure.", "The cut breaks no bond between nearest neighbours.", "The slab's two sides differ, so its energy and stress are their means, and any pair of numbers is in the order of the terminations.", "The slab is bare and stoichiometric. A learned potential (PET-OMat) chose its cut and starting positions, from which r²SCAN+rVV10 relaxed it, with its middle held. A reconstruction may have been missed."], "caution": "The crystal's structure or ground state is in some doubt; see the notes after the results.", "values": {"mean_surface_energy_J_per_m2": 0.16, "ionisation_energy_eV": [5.16, 4.96], "electron_affinity_eV": [4.36, 4.16], "ionisation_energy_hse06_eV": [5.27, 5.06], "electron_affinity_hse06_eV": [4.19, 3.98], "mean_tensile_surface_stress_averaged_over_directions_N_per_m": 0.2, "outer_atoms_move_out_from_slab_middle_A": [{"S": 0.07}, {"S": 0.05}]}, "structure": {"cell": {"a": 4.626, "b": 3.655, "c": 10.96, "beta": 90.07}, "sites": [["Ge", "1a", 0, 0, 0], ["Ge", "1a", 0.4955, 0, 0.3824], ["Ge", "1b", -0.0785, 0.5, 0.4843], ["Ge", "1b", 0.4126, 0.5, 0.8984], ["Se", "1a", 0.7201, 0, 0.8028], ["S", "1a", 0.2169, 0, 0.5641], ["S", "1b", 0.1998, 0.5, 0.3031], ["S", "1b", 0.6994, 0.5, 0.0768]], "relaxed_in": "r²SCAN+rVV10", "starting_structure": "a calculated one from the Open Quantum Materials Database", "slab": {"atoms": 16, "thickness_A": 21.9, "surface_cell": {"a": 3.65, "b": 4.63, "gamma": 90.0}}}, "ground_state": {"method": "r²SCAN+rVV10", "program": "dft", "energy_above_hull_meV_per_atom": 74, "magnetic_order": "none"}, "notes_on_the_results": {"notes": ["Another cut of this face gives 0.15 J/m², as the mean of its two sides.", "The remaining notes are on the crystal's structure and ground state.", "The crystal's relaxation moved far from the starting structure.", "At its size, the gap in r²SCAN+rVV10 is typically 20 to 40% too narrow, by our tests, and can be under half the real one."]}, "run_times": {"this_property": ["The learned potential PET-OMat, first guess at the structure, which DFT may not use (8 atoms): 12 s on 4 vCPUs (AMD EPYC).", "The learned potential PET-OMat, screening and relaxations of candidate slabs, 5 runs (at most 128 atoms): from 57 s (1 face) to 2.9 min (13 faces) on 16 vCPUs, summing to 8.4 min.", "r²SCAN+rVV10 single point, 15 runs (cell with vacuum): from 11 s (16 atoms, 56 k-points) to 57 s (48 atoms, 16 k-points) on 16 vCPUs, summing to 8.6 min.", "r²SCAN+rVV10 single point, 10 runs: from 8 s (8 atoms, 20 k-points, cell with vacuum) to 43 s (32 atoms, 5 k-points, cell with vacuum) on 4 vCPUs (AMD EPYC), summing to 3.6 min.", "r²SCAN+rVV10 relaxation in a fixed cell, 8 runs (cell with vacuum): from 7 s (8 atoms, 35 k-points, 4 steps) to 1.7 min (48 atoms, 14 k-points, 6 steps) on 16 vCPUs (AMD EPYC), summing to 5.8 min.", "r²SCAN+rVV10 single point with band energies, 4 runs (cell with vacuum): from 18 s (16 atoms, 56 k-points, bands at 33 k-points) to 1.7 min (48 atoms, 16 k-points, bands at 21 k-points) on 16 vCPUs (AMD EPYC), summing to 4.0 min.", "r²SCAN+rVV10 single point with band energies, 2 runs (8 atoms, bands at 1 k-point): 15 s (96 k-points) and 16 s (120 k-points) on 4 vCPUs (AMD EPYC).", "HSE06 single point with band energies (8 atoms, 96 k-points, bands at 7 k-points): 34 s on 16 vCPUs (AMD EPYC).", "HSE06 single point, 4 runs (cell with vacuum): from 15 s (8 atoms, 20 k-points) to 75 s (32 atoms, 5 k-points) on 16 vCPUs (AMD EPYC), summing to 3.0 min.", "Together these used 8.4 vCPU-hours.", "These runs were for 8 cuts of its faces together."]}}